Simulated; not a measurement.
{"formula": "KF", "space_group": "Fm-3m", "property": "the elastic constants, and the bulk, shear and Young's moduli", "method": {"name": "small strains, starting from the crystal as relaxed in LDA", "program": "our DFT code", "run_in": "LDA", "as_run": ["Our DFT code strained the relaxed crystal, in LDA."], "in_general": "The cell is strained slightly along each independent direction, its atoms are relaxed, and the elastic constants are read from the stresses, in the ground state's own method and magnetic order. The moduli are Hill's means for a dense polycrystal at 0 K. They say how a perfect crystal gives at first, and nothing of when it yields or breaks. Our DFT code, VASP or ABINIT gives the forces and stresses, and our own scripts fit the constants to them. Outside our DFT code they also relax the atoms, and they correct VASP's stress for its cutoff."}, "notes": ["Our DFT code strained the relaxed crystal, in LDA."], "structure": {"cell": {"a": 5.163}, "sites": [["K", "4a", 0, 0, 0], ["F", "4b", 0.5, 0.5, 0.5]], "relaxed_in": "LDA", "starting_structure": "a measured one from the Crystallography Open Database"}, "values": {"bulk_modulus_in_GPa": 44, "shear_modulus_in_GPa": 21, "Young's_modulus_in_GPa": 55}, "notes_on_the_results": {"notes": ["Elastic constants in GPa (atoms relaxed under strains of about 1%): C₁₁ = 96.3, C₁₂ = 17.4, C₄₄ = 13.6.", "A polycrystal, by Hill's mean: bulk modulus 43.7 GPa, shear modulus 21.2 GPa, Young's modulus 54.7 GPa, Poisson's ratio 0.29."]}, "run_times": {"this_calculation": ["Our DFT code, LDA relaxation in a fixed cell for the elastic constants, 2 runs (2 atoms, 8×8×8 k-mesh, 1 step): 1 s each on 4 vCPUs (Intel Xeon)."]}}